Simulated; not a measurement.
{"formula": "Sm2As4O9", "space_group": "P-1", "property": "Bader charges", "method": {"name": "r²SCAN, with Bader's analysis of the density", "program": "our DFT code", "known_error": "In our tests on ten compounds of lanthanides with 4f in the core, our DFT code's charge on the lanthanide was 0.03 to 0.08 e higher than VASP's, and no other element's differed by more."}, "notes": ["Sites are numbered by element in the order of the structure's list, and are given only where an element's atoms differ by 0.05 e or more.", "A Bader charge is not an oxidation state: in a salt it's usually smaller, and in an alloy it also counts how the atoms share the space.", "Our own script averages the atoms' charges, and gives any maximum of the density on a bond between two like atoms of a non-metal or metalloid to those atoms.", "The remaining notes are on the crystal's structure and ground state.", "Sm is calculated as trivalent, with its 4f electrons held in the core, so their moment and levels are left out. Its PAW file is pslibrary's, regenerated with an added f projector that was set by agreement with VASP.", "Sm's empty 4f level may really lie below the conduction band, and narrow the gap.", "The gap in r²SCAN is usually too narrow, unless a real 4f level lies inside it."], "values": {"mean_charges_e": {"Sm": 2.29, "As": 1.76, "O": -1.29}, "charges_of_unlike_sites_e": {"As1": 1.79, "As2": 1.73, "As3": 1.77, "As4": 1.77, "O1": -1.29, "O2": -1.24, "O3": -1.3, "O4": -1.27, "O5": -1.27, "O6": -1.31, "O7": -1.33, "O8": -1.29, "O9": -1.33}, "mean_basin_volumes_Å3": {"Sm": 15.0, "As": 18.6, "O": 14.1}}, "structure": {"cell": {"a": 6.825, "b": 7.588, "c": 9.661, "alpha": 96.01, "beta": 104.06, "gamma": 104.44}, "sites": [["Sm", "2i", 0.2212, 0.0319, 0.4072], ["Sm", "2i", 0.2512, 0.5581, 0.3813], ["As", "2i", 0.1805, 0.2745, 0.0672], ["As", "2i", 0.2484, 0.4197, 0.7119], ["As", "2i", 0.3074, 0.8502, 0.705], ["As", "2i", 0.3188, 0.7408, 0.0837], ["O", "2i", 0.0032, 0.7258, 0.3306], ["O", "2i", 0.1007, 0.8215, 0.9967], ["O", "2i", 0.1278, 0.9601, 0.6261], ["O", "2i", 0.1335, 0.6036, 0.6426], ["O", "2i", 0.1782, 0.5158, 0.1183], ["O", "2i", 0.2202, 0.2494, 0.2474], ["O", "2i", 0.3433, 0.3704, 0.5604], ["O", "2i", 0.367, 0.8384, 0.2625], ["O", "2i", 0.4094, 0.8323, 0.5522]], "relaxed_in": "r²SCAN", "starting_structure": "a calculated one from the Materials Project"}, "ground_state": {"method": "r²SCAN", "program": "our DFT code", "energy_above_hull_meV_per_atom": 2, "magnetic_order_without_4f_moments": "none"}, "run_times": {"this_property": ["Our DFT code, r²SCAN single point with Bader charges (30 atoms, 96 k-points): 35 s on 16 vCPUs (AMD EPYC)."]}}